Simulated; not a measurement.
{"property": "core-level binding energies and their shifts (XPS)", "surface": "amorphous SiO₂ with 4.1 OH per nm²", "species": "What this step leaves on the surface.", "step": "Later ligand exchange, on amorphous SiO₂ with 4.1 OH per nm²: first AlBr₃ monomer binds at O–H and loses Br as HBr; and in this step the grafted group loses Br as HBr to another O–H", "equation": "O–H* + O–AlBr₂* → (O)₂AlBr* + HBr", "notation": "A star marks what is bound to the surface. The atoms before a grafted atom count the surface's hydrogens that its ligands have taken, and it may be bonded to more.", "molecules": ["AlBr₃, aluminium tribromide", "HBr, hydrogen bromide"], "structure_from": "r²SCAN+rVV10 in our DFT code relaxed it, after a search with a learned potential. In that functional the step's energy is +1.42 eV, where a negative one is downhill. That doesn't show that the step occurs, and the product may have lower forms.", "series": ["Core levels after a step on several surfaces: first AlBr₃ monomer binds at X–H and loses Br as HBr; and in this step the grafted group loses Br as HBr to another X–H, changing the surface", "Core levels after a step on amorphous SiO₂ with 4.1 OH per nm²: first MBr₃ binds at O–H and loses Br as HBr; and in this step the grafted group loses Br as HBr to another O–H, changing the central atom M", "Core levels after a step on amorphous SiO₂ with 4.1 OH per nm²: first AlL₃ binds at O–H and loses L as HL; and in this step the grafted group loses L as HL to another O–H, changing the ligand L"], "slab": "The slab was cut from a glass that the learned potential PET-MAD-S 1.6 quenched from the melt, and that r²SCAN+rVV10 relaxed to zero stress. Its lower part is held, and the cut bonds there are capped with H or OH. That potential chose which silanols to condense, and annealed the top, and r²SCAN+rVV10 then chose among several forms. Here its cell has 60 O, 29 Si, 10 H, Al and Br in all, on 1.45 nm², which makes 0.69 of the added species per nm². This is one patch of 1.5 nm² of one glass, whose sites differ from each other and from other patches'. It has strained small rings, and hollows about 5 Å deep. The clean face is metastable, as a rearranged form of a slab of 101 atoms lies about 1.6 eV lower in r²SCAN+rVV10.", "definition": "A binding energy is the energy that takes one electron out of that atom's core shell, with the other electrons relaxed and the nuclei held, as in the main line of an X-ray photoelectron spectrum (XPS). It counts from the clean face's vacuum level, with the substrate's own lines held where they are on the clean face, as spectra are aligned in practice. A measured spectrum counts from the sample's Fermi level, and so lies several eV lower, so it's the distances between the lines here, the substrate's included, that compare with one. A shift is this line less the other, so that a positive one is a higher binding energy. Its initial-state part is the change in the depth of the shell's Kohn–Sham level without a hole, and its final-state part is the rest, which is negative where the hole is better screened. Satellites, multiplets and vibrations are left out.", "method": "Plane-wave PAW DFT in VASP 6.6.1, in r²SCAN, HSE06 and PBEsol, all on that one structure, with a cutoff of 450 eV, real-space projectors, Gaussian smearing of 0.05 eV, the Γ point, and the Coulomb kernel cut off across the vacuum. The PAW files are O, Si_GW, H, Al_GW and Br_GW. Each energy is the difference of two self-consistent total energies, with and without the hole (ΔSCF). The hole is spherical and has no spin, and the rest of the core is frozen. The runs have no spin. The electron leaves the slab. Our own classical correction turns the thin slab, with a hole in every cell, into a thick solid with one hole. It treats the hole as a charge in a layered dielectric (after Komsa and Pasquarello, Phys. Rev. Lett. 110, 095505, 2013), whose permittivity is the slab's own answer to a field in r²SCAN. With a hole the bands' fillings are held, with few or no empty bands, so VASP's warnings of too few bands and of their order are expected. The energy is minimised until a step gains under 3 meV, or for at most 16 steps (twice, if those still gain over 30), in PBEsol from the ground state's orbitals, and then in each other functional from the last one's. That aims at the state which grows out of the ground state, though where the hole pulls an empty level down, electrons can drift into it. Charges are Bader's, from critic2, and count the hole's own. They're only a rough guide to a shift, since a hole makes its atom's basin swell, and the border between two atoms of one element moves easily. So a species' gain of Bader electrons overstates what the hole draws from the slab, most of all where its atom is bonded to the surface. A bond here is a distance within about 0.4 Å of the sum of two covalent radii. For H that is 0.3 Å, so a line's fragment may be named without an H that bridges to the surface.", "scale": "The calculation gives only differences, so each functional is made to match one measured line of each element, which no shift depends on: Al 2p3/2 at 72.7 eV from the Fermi level in aluminium (as given by Preobrajenski et al., 2021), with HSE06 made to match r²SCAN on AlCl3 gas instead; Br 3d5/2 at 77.36 eV in HBr gas (as given by Beach, 1985); O 1s at 539.9 eV in H2O gas (as given by Ozaki et al., 2016); Si 2p3/2 at 107.1 eV in SiH4 gas (our estimate from the 107.3 eV that Ozaki et al., 2016 give for Si 2p, which we take for the doublet's centre). ", "known_errors": "Our lab check was on OH, water and small molecules on oxides, half of them on TiO₂. r²SCAN missed 14 measured shifts between two lines of one element in one sample by 0.30 eV on average, or 11% of their mean size (HSE06 by 0.31 eV and PBEsol by 0.29 eV), and by 1.1 at most, and had the right sign in 14 of the 14 of 0.2 eV or more. It missed 4 distances between lines of unlike elements by 0.34 eV on average, or 0.16% (HSE06 by 0.26 eV and PBEsol by 0.53 eV), and by 0.5 at most. That met our own marks. It had no case like this one, with such a species on this sort of substrate, so these values' errors may be larger. The scale of Al is set in a metallic crystal, and carries over to other materials less well. On such scales r²SCAN's binding energies of gases were off from measurements by -0.1 to +0.1 eV for Sn, -1.2 to -0.3 eV for Ti, -1.1 to -0.3 eV for Cr, +0.3 to +0.4 eV for Fe and +0.2 to +0.9 eV for Co (at most 0.3%), and no other element was tested. A distance between such a line and another element's has that error too, and shifts between like compounds should be surer. On the molecules by which we chose the PAW files, r²SCAN's shifts differed on average from those of all-electron PySCF, whose whole core relaxes, by 0.15 eV for Al (6%; 6 molecules; 0.09 eV in the final-state part alone), 0.08 eV for Br (3%; 4 molecules; 0.01 eV in the final-state part alone), 0.03 eV for O (2%; 8 molecules; 0.05 eV in the final-state part alone) and 0.18 eV for Si (7%; 6 molecules; 0.11 eV in the final-state part alone). In tests on a few insulators and semiconductors, a line moved by 0.03 eV on average and 0.16 at most with the holes twice as far apart, at the same coverage (21 holes, in PBEsol); by 0.03 eV on average and 0.10 at most with a thicker slab (9 holes, in PBEsol); by 0.01 eV on average and 0.08 at most with a finer k-mesh (15 holes, in PBEsol); by 0.03 eV on average and 0.13 at most with a cutoff of 600 eV and exact projectors (9 holes, in r²SCAN). Between our thin slabs of one compound, the distance of the substrate's own lines from each other varies by up to about 0.4 eV (0.7 in SrTiO₃). No shift of a surface species from a free molecule was checked against measurements, and such a one also has the error of the face's vacuum level. The lines are for this coverage, and include the field of the species in the other cells. In three PBEsol tests outside metals, a quarter of the coverage moved a line by 0.14 to 0.37 eV, or 14 to 27% of the species' change to the vacuum level. A line also depends on its structure: bonds 0.02 Å shorter moved one molecule's Hf 4f by 0.22 eV.", "doubts_on_the_structure": ["Each line's atom is described by its bonds in the structure that was used."], "substrate": {"about": "Its own lines are of a hole on one atom near the clean slab's middle, which is only 5 Å under its outermost atoms, moved by their initial-state shifts to the mean of that element's atoms there.", "binding_energy_eV": {"Si 2p3/2": {"r²SCAN": 108.86, "HSE06": 108.91, "PBEsol": 108.59}, "O 1s": {"r²SCAN": 538.2, "HSE06": 538.17, "PBEsol": 538.16}}, "standard_deviation_of_those_atoms'_levels_in_r²SCAN_eV": {"Si": 0.18, "O": 0.16}, "electronic_permittivity_in_the_slab's_middle_in_r²SCAN": 2.3, "change_of_the_vacuum_level_from_the_clean_face's_in_r²SCAN_eV": 0.4}, "lines": [{"line": "Al 2p3/2", "atom": "Al1", "which_is": "Al in AlBr, bonded to Br, and to 3 O of the surface", "atoms_like_it_with_itself": 1, "bond_lengths_ang": {"Br": [2.27], "surface O": [1.73, 1.75, 1.98]}, "height_over_the_clean_face's_outermost_heavy_atom_ang": -0.3, "binding_energy_eV": {"r²SCAN": 80.91, "HSE06": 80.89, "PBEsol": 80.67}, "shifts": [{"from": "free AlBr3's Al bonded to 3 Br", "eV": {"r²SCAN": -1.37, "HSE06": -1.39, "PBEsol": -1.38}, "initial-state_part_in_r²SCAN_eV": -1.2, "final-state_part_in_r²SCAN_eV": -0.17}], "in_r²SCAN": {"bader_charge_without_and_with_the_hole_e": [2.45, 2.75], "species'_gain_of_bader_electrons_with_the_hole": 0.39, "correction_for_the_hole's_images_already_included_eV": 2.38}}, {"line": "Br 3d5/2", "atom": "Br2", "which_is": "Br in AlBr, bonded to Al", "atoms_like_it_with_itself": 1, "bond_lengths_ang": {"Al": [2.27]}, "height_over_the_clean_face's_outermost_heavy_atom_ang": 1.9, "binding_energy_eV": {"r²SCAN": 75.12, "HSE06": 75.14, "PBEsol": 75.15}, "shifts": [{"from": "free AlBr3's Br bonded to Al", "eV": {"r²SCAN": -1.32, "HSE06": -1.3, "PBEsol": -1.29}, "initial-state_part_in_r²SCAN_eV": -0.84, "final-state_part_in_r²SCAN_eV": -0.48}], "in_r²SCAN": {"bader_charge_without_and_with_the_hole_e": [-0.77, 0.07], "species'_gain_of_bader_electrons_with_the_hole": 0.15, "correction_for_the_hole's_images_already_included_eV": 2.53}}, {"line": "O 1s", "atom": "O3", "which_is": "surface O bonded to H and Si, and to Al of the species", "atoms_like_it_with_itself": 1, "bond_lengths_ang": {"H": [0.97], "Si": [1.72], "species Al": [1.98]}, "height_over_the_clean_face's_outermost_heavy_atom_ang": -0.5, "binding_energy_eV": {"r²SCAN": 540.32, "HSE06": 540.31, "PBEsol": 540.18}, "shifts": [{"from": "the substrate's own line", "eV": {"r²SCAN": 2.11, "HSE06": 2.14, "PBEsol": 2.02}, "initial-state_part_in_r²SCAN_eV": 1.82, "final-state_part_in_r²SCAN_eV": 0.29}], "in_r²SCAN": {"bader_charge_without_and_with_the_hole_e": [-1.51, -0.93], "correction_for_the_hole's_images_already_included_eV": 2.32}}, {"line": "O 1s", "atom": "O4", "which_is": "surface O bonded to Si, and to Al of the species", "atoms_like_it_with_itself": 2, "bond_lengths_ang": {"Si": [1.61], "species Al": [1.73]}, "height_over_the_clean_face's_outermost_heavy_atom_ang": -0.6, "binding_energy_eV": {"r²SCAN": 537.08, "HSE06": 537.06, "PBEsol": 537.1}, "shifts": [{"from": "the substrate's own line", "eV": {"r²SCAN": -1.12, "HSE06": -1.11, "PBEsol": -1.06}, "initial-state_part_in_r²SCAN_eV": -1.1, "final-state_part_in_r²SCAN_eV": -0.02}], "in_r²SCAN": {"bader_charge_without_and_with_the_hole_e": [-1.61, -0.89], "range_of_the_like_atoms'_initial-state_shifts_from_this_one_eV": [0.0, 0.19], "correction_for_the_hole's_images_already_included_eV": 2.3}}], "agreement_of_the_functionals": {"shifts_whose_sign_they_agree_on": 4, "shifts_whose_sign_they_disagree_on": 0, "their_mean_span": "0.05 eV, or 4% of the shifts' mean size"}, "clean_face's_top_atoms'_binding_energies_in_r²SCAN_eV": ["O bonded to H and Si, 0.0 Å deep: 537.80", "O bonded to H and Si, 0.4 Å deep: 538.92", "O bonded to 2 Si, 2.8 Å deep: 538.15"], "structure": {"about": "In Å, with z along the outward normal. The atoms with lines are numbered, and the rest of the species and the slab's nearest atoms follow.", "cell_ang": [[12.048, 0.0, 0.0], [-0.184, 12.041, 0.0], [0.0, 0.0, 23.0]], "atoms": ["Al1 0.00 0.00 0.00", "Br2 -0.49 -0.24 2.21", "O3 0.46 -1.91 -0.21", "O4 1.17 1.23 -0.31", "H 0.36 -2.25 0.70", "Si 0.82 2.60 -1.07", "Si -0.35 -2.74 -1.48", "O -1.29 0.38 -1.12", "O 0.16 -1.73 -2.60", "O -1.88 -2.55 -1.08", "O 1.17 2.42 -2.69", "O -0.77 2.94 -1.01", "O 1.67 3.89 -0.51", "O 0.11 -4.26 -1.82", "Si -1.92 1.84 -1.37", "H -3.44 0.16 0.19", "Si 2.69 2.41 -3.26"]}, "run_times": ["the ground state of a slab in VASP, in PBEsol and then r²SCAN and then HSE06, with its answer to a field (101 atoms): 880 s on 16 vCPUs (AMD EPYC).", "a core hole of a slab in VASP, in PBEsol and then r²SCAN and then HSE06, 4 runs (101 atoms): 357 to 672 s each on 16 vCPUs (AMD EPYC, Intel Xeon)."]}